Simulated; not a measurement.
{"formula": "NH4B3O5", "space_group": "C2/c", "property": "effective masses", "method": {"name": "r²SCAN without spin–orbit coupling or phonons, as the bare bands' conductivity masses, averaged over each edge's carriers at 300 K", "program": "The DFT code and BoltzTraP2 26.3.1", "known_error": "We have no test on bands as narrow as its holes', whose masses depend strongly on the functional, and whose real carriers often hop as small polarons, while in our tests the electrons' masses of 12 semiconductors were 8% off HSE06's."}, "notes": ["A carrier's mass is the harmonic mean over directions.", "The distance to the next band is the least at one k-point, among the states within 0.1 eV of the edge.", "The remaining notes are on the crystal's structure and ground state.", "The gap in r²SCAN is typically 20 to 30% too narrow, by our tests."], "values": {"electron_mass_mₑ": 0.63, "electron_masses_by_direction_mₑ": {"at 6° from [101]": 0.54, "along b": 0.65, "at 3° from [10−1]": 0.73}, "electron_density_of_states_mass_mₑ": 0.63, "effective_density_of_conduction_states_at_300_K_per_cm3": 1.2e+19, "conduction_bottom_at": "Γ", "distance_to_the_next_conduction_band_eV": 1.23, "hole_mass_mₑ": 4.3, "hole_masses_by_direction_mₑ": {"at 3° from c": 1.9, "at 3° from the normal to the bc plane": 8.3, "along b": 18}, "hole_density_of_states_mass_mₑ": 5.0, "effective_density_of_valence_states_at_300_K_per_cm3": 2.8e+20, "valence_top_at": "Γ", "distance_to_the_next_valence_band_eV": 0.14}, "structure": {"cell": {"a": 9.799, "b": 8.806, "c": 9.233, "beta": 103.15}, "sites": [["N", "8f", 0.0842, 0.153, 0.4495], ["H", "8f", 0.0057, 0.1847, 0.5017], ["H", "8f", 0.0607, 0.0632, 0.3785], ["H", "8f", 0.1082, 0.246, 0.3913], ["H", "8f", 0.1744, 0.123, 0.5261], ["B", "8f", 0.0727, 0.4603, 0.9326], ["B", "8f", 0.1777, 0.2463, 0.8192], ["B", "8f", 0.2028, 0.4976, 0.2317], ["O", "8f", 0.0818, 0.492, 0.0956], ["O", "8f", 0.0897, 0.3005, 0.9052], ["O", "8f", 0.1548, 0.4443, 0.3614], ["O", "8f", 0.1847, 0.0926, 0.8024], ["O", "8f", 0.25, 0.1552, 0.2483]], "relaxed_in": "r²SCAN", "starting_structure": "a calculated one from the Materials Project"}, "ground_state": {"method": "r²SCAN", "program": "dft", "energy_above_hull_meV_per_atom": 0, "magnetic_order": "none"}, "run_times": {"this_property": ["r²SCAN single point with band energies, 5 runs (52 atoms, 30 k-points): from 11 s (bands at 44 k-points) to 48 s (bands at 320 k-points) on 16 vCPUs (AMD EPYC), summing to 2.9 min.", "BoltzTraP2, band interpolation and Boltzmann transport (52 atoms, 5 bands, 515 irreducible k-points): 5 s on 4 vCPUs (AMD EPYC).", "Together these used 46 vCPU-minutes."]}}